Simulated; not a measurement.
{"formula": "Ni12Zn3Ga", "space_group": "P4/mmm", "property": "magnetic ground state among collinear orders", "method": {"name": "r²SCAN", "program": "dft", "known_error": "On metals of V to Ni other than oxides and halides in our tests, it told rightly whether a magnet has a net moment or is an antiferromagnet in 82 of 96, made strong magnets' net moments 14% too large on average, and gave moments to 13 of 22 that have no magnetic order. Its competing phases and elements may have used any of our builds. Put on one zero, their energies agreed within 0.13 meV per atom in nine of ten, but about one magnetic run in fifty ended in another state."}, "notes": ["The moments are spins alone, and a site's is that within a sphere whose radius is about 0.4 of its atom's shortest bond.", "A label such as Ni1 counts that element's sites, in the structure's order.", "Moments that are too large can reverse the polarisation's sign, as they do in iron.", "In our tests r²SCAN made most magnetic metals' net moments too large, a few by over half. A weak moment can be several times too large, and even a large one may not be real."], "caution": "Some of these results are doubtful; see the notes after them.", "values": {"magnetic_order": "ferromagnetic", "kind_of_order_is_decided_in_this_method": true, "net_moment_μB_per_formula_unit": 5.37, "magnetisation_T": 0.35, "site_moments_μB": {"Ni1": 0.53, "Ni2": 0.42, "Ni3": 0.53, "Ni4": 0.54, "Ni5": 0.46}, "spin_polarisation_at_fermi_level_percent": -60, "list_of_orders": [{"order": "parallel spins", "energy_meV_per_magnetic_atom": 0}, {"order": "spins opposed in none of the Ni3–Ni4 pairs at 2.50 Å, none of the Ni1–Ni3 pairs at 3.53 Å and all of the Ni2–Ni3 pairs at 3.53 Å (0.5 μB on only 2/3 of the Ni)", "energy_meV_per_magnetic_atom": 18.8}, {"order": "spins opposed in none of the Ni2–Ni5 pairs at 2.50 Å, all of the Ni1–Ni3 pairs at 3.53 Å and none of the Ni2–Ni3 pairs at 3.53 Å (0.5 μB on only 2/3 of the Ni)", "energy_meV_per_magnetic_atom": 22}]}, "structure": {"cell": {"a": 3.536, "c": 14.119}, "sites": [["Ni", "1a", 0, 0, 0], ["Ni", "1b", 0, 0, 0.5], ["Ni", "2g", 0, 0, 0.2499], ["Ni", "4i", 0, 0.5, 0.1248], ["Ni", "4i", 0, 0.5, 0.375], ["Zn", "1c", 0.5, 0.5, 0], ["Zn", "2h", 0.5, 0.5, 0.2496], ["Ga", "1d", 0.5, 0.5, 0.5]], "relaxed_in": "r²SCAN", "starting_structure": "a calculated one from the Alexandria database"}, "ground_state": {"method": "r²SCAN", "program": "dft", "energy_above_hull_meV_per_atom": 18}, "notes_on_the_results": {"notes": ["By their coarse meshes of k-points, the list's energies can be several meV off.", "The polarisation is averaged over about 0.1 eV, and is negative since it favours the minority spin.", "This is the lowest state found from 32 collinear starts. The list's distances and energies, per Ni, are from rougher runs with fewer k-points, on the structure relaxed from parallel spins. The list leaves out further states, from +22 up."]}}